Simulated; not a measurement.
{"material": "amorphous Si₀.₅Sm₀.₅O₁.₂₇N₀.₃₂ on Si₃Ge", "family": "amorphous insulators on silicon, germanium and other cubic channels", "design": {"channel": "Si3Ge", "host": "Si", "guest": "Sm", "share": 0.5, "nitrogen": 0.2}, "what": "one periodic stack of amorphous Si₀.₅Sm₀.₅O₁.₂₇N₀.₃₂ and Si₃Ge(001), with two interfaces", "formula": "Sm24Ge24N18O73Si88", "method": "A stack is periodic, with two abrupt interfaces on Si₃Ge(001), and has no native oxide, interlayer, hydrogen or fixed charge. The insulator has just enough extra anions to take the electrons of the faces' cut bonds. The channel is an unstrained, ordered cell of eight atoms, and not a random alloy. The insulator was melted and quenched between the faces by the learned potential PET-MAD, with every mass set to 25 u, under restraints that keep the channel whole, its back bonds free of anions, the anions apart and the film unpolarised. Then r²SCAN relaxed it for up to about eight steps at one k-point, with the channel's inner planes held, and lined up the two sides by the potentials at their atoms. The insulator's edges are medians over 6 cells of the glass alone, which PET-MAD quenched and r²SCAN relaxed. They are from PBE0 with 1/ε∞ of exact exchange, in one snapshot of PET-MAD's zero-point and 300 K vibrations. The channel's edges are HSE06's at r²SCAN's lattice, with the valence edge raised as spin–orbit coupling raises r²SCAN's. The code is our DFT code, but for the channel's lattice and spin–orbit shift and the glass's ε∞, which are VASP's.", "check_against_measurements": {"summary": "This method failed its check, against internal photoemission from one group on 12 channels and photoemission from seven groups on silicon. Between channels, a change in the insulator's conduction edge over the channel's valence edge was 0.68 eV off (root mean square), where 0.5 was allowed and predicting no change gives 0.70. A change of insulator was 0.69 eV off for electrons, against 0.64, and 0.87 for holes, against 0.92. Without silica, both were about twice as far off as predicting no change. Against internal photoemission, the conduction edges of insulators other than silica lay 0.5 eV too low on silicon, on average, and 0.5 eV too high on germanium. Barriers for holes were 0.7 eV too high on average, and Al₂O₃'s and HfO₂'s on silicon 0.9 to 2.3 eV too high. Nine of the alloy channels weren't compared, SiGe among them. The channel's gap, which the barrier for electrons subtracts, is unchecked, as are the density, the permittivity and the bonds.", "properties": {}}, "known_limit": "Where our DFT code holds a lanthanide's 4f shell in the core, it uses pslibrary's PAW files with an added f projector. That projector was set by agreement with VASP, so a repeat in VASP isn't wholly independent.", "caveats": ["The potential feels no long-range field, and it sets where the ions near the interface end up, and so the interface's dipole. Melting eight pairs again in r²SCAN moved their mean barriers by up to 0.7 eV, and the standard errors leave that out.", "A stack has a gap if r²SCAN gives it over 0.3 eV at its one k-point. The others are averaged in, and the mean is unsound if they are the majority.", "The learned potential treated Sm as Y. DFT has Sm with its 4f shell in the core, so the edges leave out any 4f levels.", "By our own rule, a cell is partly crystallised if its cations' strongest Bragg peak is over half a perfect crystal's. Glassy ones have 0.15 to 0.4 of it, and some lie between.", "The hybrid's gaps of these glasses can miss those of real films by about 2 eV either way. Silica's is 9.9 eV against a measured 8.9 (Afanas'ev and Stesmans, 2000)."], "against_photoemission": "This very pair wasn't compared. In the check's Si₀.₅₇Hf₀.₄₃O₁.₂₆N₀.₄₉ on Si, the insulator's conduction edge over the channel's valence edge is 0.38 eV above one group's measured value, and the barrier for holes is 0.60 eV above one group's measured value. Nitrogen moves the valence edge, and this design may miss by another amount.", "this_stack": {"electron_barrier_ev": 1.283, "hole_barrier_ev": 3.238, "r2scan_gap_at_one_k_point_ev": 0.76}, "mean_of_all_stacks": {"electron_barrier_ev": 2.366, "hole_barrier_ev": 2.153, "percent_with_a_gap": 50.0}, "partly_crystallised": false, "strongest_bragg_peak_of_the_cations": 0.18, "mean_atom_of_the_channel_faces": {"bonds_to_insulator_anions": 2.0, "bonds_to_insulator_cations": 0.062, "bonds_along_the_face": 0.0, "share_with_under_four_bonds": 0.0}, "largest_force_left_ev_angstrom": 0.16, "quench_ps": 14.1, "structure_from_learned_potential": {"lattice_angstrom": [[10.99, 0.0, 0.0], [0.0, 10.99, 0.0], [0.0, 0.0, 31.564]], "sites_fractional": [["Si", 0.0357, 0.0256, 0.438], ["Si", 0.2216, 0.2153, 0.4429], ["Si", 0.9824, 0.4787, 0.4318], ["Si", 0.2887, 0.7829, 0.4425], ["Si", 0.4902, 0.9745, 0.4316], ["Si", 0.7772, 0.2728, 0.4352], ["Si", 0.5246, 0.519, 0.45], ["Si", 0.7352, 0.7209, 0.4443], ["Ge", 0.1273, 0.3609, 0.3938], ["Si", 0.3755, 0.1265, 0.3953], ["Ge", 0.1349, 0.8743, 0.3954], ["Si", 0.3848, 0.6251, 0.4002], ["Ge", 0.6195, 0.3789, 0.3972], ["Si", 0.8863, 0.126, 0.3939], ["Ge", 0.634, 0.8596, 0.3936], ["Si", 0.8736, 0.627, 0.3939], ["Si", 0.9994, 0.2491, 0.3475], ["Ge", 0.2541, 0.002, 0.3487], ["Si", 0.002, 0.7513, 0.3508], ["Ge", 0.2541, 0.5023, 0.3524], ["Si", 0.4993, 0.2508, 0.3508], ["Ge", 0.753, 0.0007, 0.3504], ["Si", 0.4991, 0.7438, 0.35], ["Ge", 0.7485, 0.5011, 0.3495], ["Si", 0.1236, 0.1264, 0.3047], ["Si", 0.3764, 0.3736, 0.3047], ["Si", 0.1236, 0.6264, 0.3047], ["Si", 0.3764, 0.8736, 0.3047], ["Si", 0.6236, 0.1264, 0.3047], ["Si", 0.8764, 0.3736, 0.3047], ["Si", 0.6236, 0.6264, 0.3047], ["Si", 0.8764, 0.8736, 0.3047], ["Si", 0.9986, 0.0014, 0.2621], ["Si", 0.2514, 0.2486, 0.2621], ["Si", 0.9986, 0.5014, 0.2621], ["Si", 0.2514, 0.7486, 0.2621], ["Si", 0.4986, 0.0014, 0.2621], ["Si", 0.7514, 0.2486, 0.2621], ["Si", 0.4986, 0.5014, 0.2621], ["Si", 0.7514, 0.7486, 0.2621], ["Ge", 0.1236, 0.3736, 0.2186], ["Si", 0.3764, 0.1264, 0.2186], ["Ge", 0.1236, 0.8736, 0.2186], ["Si", 0.3764, 0.6264, 0.2186], ["Ge", 0.6236, 0.3736, 0.2186], ["Si", 0.8764, 0.1264, 0.2186], ["Ge", 0.6236, 0.8736, 0.2186], ["Si", 0.8764, 0.6264, 0.2186], ["Si", 0.9986, 0.2486, 0.1741], ["Ge", 0.2514, 0.0014, 0.1741], ["Si", 0.9986, 0.7486, 0.1741], ["Ge", 0.2514, 0.5014, 0.1741], ["Si", 0.4986, 0.2486, 0.1741], ["Ge", 0.7514, 0.0014, 0.1741], ["Si", 0.4986, 0.7486, 0.1741], ["Ge", 0.7514, 0.5014, 0.1741], ["Si", 0.1236, 0.1264, 0.1306], ["Si", 0.3764, 0.3736, 0.1306], ["Si", 0.1236, 0.6264, 0.1306], ["Si", 0.3764, 0.8736, 0.1306], ["Si", 0.6236, 0.1264, 0.1306], ["Si", 0.8764, 0.3736, 0.1306], ["Si", 0.6236, 0.6264, 0.1306], ["Si", 0.8764, 0.8736, 0.1306], ["Si", 0.9996, 0.0011, 0.088], ["Si", 0.2537, 0.2492, 0.0865], ["Si", 0.9984, 0.5015, 0.0888], ["Si", 0.2466, 0.7525, 0.0884], ["Si", 0.5003, 0.0019, 0.0878], ["Si", 0.7488, 0.2541, 0.0903], ["Si", 0.4961, 0.5007, 0.0866], ["Si", 0.7524, 0.7472, 0.0878], ["Ge", 0.1229, 0.3775, 0.0452], ["Si", 0.383, 0.1286, 0.0428], ["Ge", 0.121, 0.8752, 0.0428], ["Si", 0.3714, 0.6322, 0.0454], ["Ge", 0.6181, 0.3658, 0.0444], ["Si", 0.885, 0.1424, 0.0495], ["Ge", 0.6287, 0.874, 0.0451], ["Si", 0.8784, 0.6255, 0.0445], ["Si", 0.9847, 0.2754, 0.0008], ["Ge", 0.2646, 0.9923, 0.999], ["Si", 0.0132, 0.7316, 0.9998], ["Ge", 0.2206, 0.5306, 0.0012], ["Si", 0.5329, 0.2181, 0.9963], ["Ge", 0.7441, 0.0339, 0.0086], ["Si", 0.4773, 0.7735, 0.0043], ["Ge", 0.7629, 0.4792, 0.0027], ["O", 0.9298, 0.7845, 0.9594], ["Sm", 0.4408, 0.0921, 0.8175], ["N", 0.3811, 0.4134, 0.8821], ["O", 0.5794, 0.6105, 0.8896], ["O", 0.9516, 0.5801, 0.9068], ["O", 0.153, 0.2352, 0.5789], ["O", 0.2855, 0.4507, 0.9562], ["Si", 0.8755, 0.8887, 0.508], ["O", 0.7579, 0.1221, 0.7131], ["O", 0.1728, 0.2073, 0.8707], ["Sm", 0.5357, 0.638, 0.7472], ["Sm", 0.9848, 0.1621, 0.8976], ["Si", 0.6773, 0.0954, 0.5055], ["O", 0.5963, 0.7728, 0.6958], ["O", 0.9005, 0.8213, 0.7752], ["N", 0.7324, 0.236, 0.4906], ["Si", 0.8183, 0.7148, 0.7961], ["O", 0.0669, 0.625, 0.5461], ["O", 0.9706, 0.9583, 0.8976], ["N", 0.1453, 0.7253, 0.7927], ["Sm", 0.2466, 0.5381, 0.7643], ["Si", 0.3478, 0.3907, 0.5129], ["Si", 0.151, 0.6041, 0.5029], ["Sm", 0.4379, 0.9687, 0.5254], ["O", 0.8743, 0.3672, 0.99], ["O", 0.6775, 0.7044, 0.7886], ["O", 0.8842, 0.0489, 0.8196], ["Sm", 0.5848, 0.323, 0.5478], ["O", 0.9488, 0.3759, 0.6237], ["Si", 0.9864, 0.7313, 0.5722], ["O", 0.218, 0.3258, 0.7215], ["O", 0.3836, 0.7397, 0.7728], ["O", 0.7779, 0.1497, 0.8885], ["N", 0.9717, 0.8689, 0.5505], ["O", 0.5793, 0.1183, 0.5438], ["O", 0.958, 0.9423, 0.4706], ["Sm", 0.2939, 0.9977, 0.6603], ["Si", 0.8811, 0.9069, 0.934], ["Sm", 0.8838, 0.0361, 0.6588], ["N", 0.1264, 0.117, 0.4672], ["Si", 0.4934, 0.7023, 0.9153], ["Sm", 0.0698, 0.0531, 0.5641], ["Si", 0.0799, 0.8485, 0.6494], ["O", 0.7831, 0.004, 0.5205], ["O", 0.7212, 0.912, 0.647], ["O", 0.1196, 0.1864, 0.782], ["O", 0.7573, 0.2361, 0.8079], ["Si", 0.1694, 0.187, 0.7321], ["N", 0.6242, 0.1066, 0.9782], ["Si", 0.415, 0.3828, 0.8299], ["Sm", 0.0472, 0.3912, 0.6843], ["O", 0.7405, 0.4586, 0.5295], ["Si", 0.1531, 0.2779, 0.8246], ["N", 0.2796, 0.9282, 0.8276], ["N", 0.2287, 0.0429, 0.9473], ["N", 0.6275, 0.6253, 0.4641], ["O", 0.8605, 0.0142, 0.9674], ["O", 0.8583, 0.6715, 0.5878], ["Si", 0.8641, 0.2854, 0.5942], ["Sm", 0.2946, 0.9054, 0.9005], ["Si", 0.2996, 0.5121, 0.9087], ["O", 0.1045, 0.5643, 0.7123], ["N", 0.479, 0.454, 0.4975], ["O", 0.6135, 0.6735, 0.6083], ["O", 0.2981, 0.0601, 0.5655], ["N", 0.556, 0.3244, 0.8372], ["Sm", 0.0194, 0.8604, 0.8362], ["O", 0.7219, 0.3031, 0.5977], ["Si", 0.5863, 0.8966, 0.6676], ["O", 0.1611, 0.5349, 0.8921], ["O", 0.5431, 0.7015, 0.9646], ["O", 0.4855, 0.29, 0.9539], ["Sm", 0.9053, 0.1839, 0.7642], ["N", 0.1893, 0.8152, 0.6858], ["Si", 0.6033, 0.1367, 0.7168], ["O", 0.7809, 0.5725, 0.7039], ["O", 0.5477, 0.2612, 0.697], ["Sm", 0.1069, 0.4238, 0.5784], ["Sm", 0.6796, 0.6515, 0.5336], ["Si", 0.489, 0.7498, 0.5989], ["O", 0.3206, 0.2697, 0.8146], ["O", 0.196, 0.4465, 0.6389], ["O", 0.2343, 0.4921, 0.5232], ["O", 0.7655, 0.4456, 0.8522], ["O", 0.6906, 0.4444, 0.7704], ["O", 0.714, 0.5077, 0.9502], ["Sm", 0.0385, 0.7411, 0.7313], ["Sm", 0.7702, 0.6581, 0.9063], ["O", 0.117, 0.7688, 0.8943], ["Sm", 0.6054, 0.0143, 0.9103], ["O", 0.3823, 0.5381, 0.7052], ["O", 0.0451, 0.2363, 0.9567], ["O", 0.903, 0.377, 0.7382], ["O", 0.8875, 0.5822, 0.7789], ["Si", 0.2992, 0.2033, 0.5831], ["O", 0.4241, 0.0845, 0.8896], ["N", 0.3783, 0.3183, 0.5605], ["O", 0.6337, 0.0351, 0.8404], ["O", 0.3337, 0.1893, 0.634], ["O", 0.5388, 0.0218, 0.6886], ["N", 0.1133, 0.6379, 0.9725], ["O", 0.4892, 0.8419, 0.9005], ["O", 0.2279, 0.7185, 0.4871], ["O", 0.4763, 0.873, 0.632], ["O", 0.5119, 0.8019, 0.5516], ["Si", 0.8266, 0.3586, 0.5071], ["O", 0.9418, 0.8338, 0.6737], ["O", 0.0777, 0.7331, 0.6151], ["O", 0.4174, 0.4943, 0.796], ["O", 0.2888, 0.2954, 0.4799], ["O", 0.353, 0.6523, 0.9144], ["O", 0.5538, 0.1145, 0.7636], ["O", 0.9237, 0.3217, 0.5456], ["O", 0.269, 0.0892, 0.7203], ["Si", 0.2739, 0.8063, 0.7972], ["O", 0.8687, 0.7151, 0.8451], ["Sm", 0.5867, 0.405, 0.9047], ["O", 0.0353, 0.1769, 0.7073], ["Si", 0.8129, 0.4914, 0.7445], ["Si", 0.6876, 0.3685, 0.8165], ["Sm", 0.256, 0.6319, 0.6587], ["O", 0.7508, 0.8594, 0.9159], ["N", 0.7949, 0.7683, 0.4923], ["Si", 0.0829, 0.6419, 0.9178], ["Sm", 0.3066, 0.2177, 0.9232], ["O", 0.3689, 0.6734, 0.6066], ["N", 0.8818, 0.3807, 0.458], ["O", 0.9058, 0.1444, 0.602], ["Sm", 0.7687, 0.7081, 0.6501], ["O", 0.3768, 0.8666, 0.9838], ["O", 0.9933, 0.2922, 0.839], ["O", 0.5791, 0.0331, 0.4722], ["N", 0.3868, 0.8918, 0.4616], ["Si", 0.7596, 0.11, 0.8391], ["N", 0.0936, 0.9913, 0.6319], ["Sm", 0.9747, 0.4903, 0.8423], ["O", 0.1507, 0.4251, 0.8112], ["O", 0.0569, 0.5486, 0.4702], ["Sm", 0.3822, 0.342, 0.6776]]}, "structure_after_r2scan": {"lattice_angstrom": [[10.99, 0.0, 0.0], [0.0, 10.99, 0.0], [0.0, 0.0, 31.564]], "sites_fractional": [["Si", 0.0316, 0.0328, 0.4376], ["Si", 0.227, 0.2214, 0.4355], ["Si", 0.9759, 0.4816, 0.4268], ["Si", 0.283, 0.7842, 0.4374], ["Si", 0.4862, 0.9777, 0.4261], ["Si", 0.7734, 0.2722, 0.4307], ["Si", 0.5207, 0.5227, 0.4445], ["Si", 0.7338, 0.7247, 0.4359], ["Ge", 0.1242, 0.3658, 0.3911], ["Si", 0.3742, 0.1273, 0.3908], ["Ge", 0.1237, 0.8749, 0.3956], ["Si", 0.38, 0.6259, 0.3977], ["Ge", 0.6138, 0.3762, 0.3954], ["Si", 0.8828, 0.1251, 0.3928], ["Ge", 0.6308, 0.864, 0.3896], ["Si", 0.8698, 0.6265, 0.3889], ["Si", 0.9983, 0.248, 0.3465], ["Ge", 0.2489, 0.9988, 0.3478], ["Si", 0.0005, 0.7508, 0.3487], ["Ge", 0.2531, 0.5033, 0.3501], ["Si", 0.4984, 0.25, 0.3482], ["Ge", 0.7535, 0.0021, 0.3482], ["Si", 0.4969, 0.7435, 0.348], ["Ge", 0.7444, 0.4973, 0.3474], ["Si", 0.1236, 0.1264, 0.3047], ["Si", 0.3764, 0.3736, 0.3047], ["Si", 0.1236, 0.6264, 0.3047], ["Si", 0.3764, 0.8736, 0.3047], ["Si", 0.6236, 0.1264, 0.3047], ["Si", 0.8764, 0.3736, 0.3047], ["Si", 0.6236, 0.6264, 0.3047], ["Si", 0.8764, 0.8736, 0.3047], ["Si", 0.9986, 0.0014, 0.2621], ["Si", 0.2514, 0.2486, 0.2621], ["Si", 0.9986, 0.5014, 0.2621], ["Si", 0.2514, 0.7486, 0.2621], ["Si", 0.4986, 0.0014, 0.2621], ["Si", 0.7514, 0.2486, 0.2621], ["Si", 0.4986, 0.5014, 0.2621], ["Si", 0.7514, 0.7486, 0.2621], ["Ge", 0.1236, 0.3736, 0.2186], ["Si", 0.3764, 0.1264, 0.2186], ["Ge", 0.1236, 0.8736, 0.2186], ["Si", 0.3764, 0.6264, 0.2186], ["Ge", 0.6236, 0.3736, 0.2186], ["Si", 0.8764, 0.1264, 0.2186], ["Ge", 0.6236, 0.8736, 0.2186], ["Si", 0.8764, 0.6264, 0.2186], ["Si", 0.9986, 0.2486, 0.1741], ["Ge", 0.2514, 0.0014, 0.1741], ["Si", 0.9986, 0.7486, 0.1741], ["Ge", 0.2514, 0.5014, 0.1741], ["Si", 0.4986, 0.2486, 0.1741], ["Ge", 0.7514, 0.0014, 0.1741], ["Si", 0.4986, 0.7486, 0.1741], ["Ge", 0.7514, 0.5014, 0.1741], ["Si", 0.1236, 0.1264, 0.1306], ["Si", 0.3764, 0.3736, 0.1306], ["Si", 0.1236, 0.6264, 0.1306], ["Si", 0.3764, 0.8736, 0.1306], ["Si", 0.6236, 0.1264, 0.1306], ["Si", 0.8764, 0.3736, 0.1306], ["Si", 0.6236, 0.6264, 0.1306], ["Si", 0.8764, 0.8736, 0.1306], ["Si", 0.0009, 0.0001, 0.0883], ["Si", 0.2537, 0.2489, 0.0868], ["Si", 0.9981, 0.5017, 0.0891], ["Si", 0.2485, 0.7504, 0.0884], ["Si", 0.5021, 0.9997, 0.087], ["Si", 0.7506, 0.2528, 0.0902], ["Si", 0.4971, 0.5009, 0.0865], ["Si", 0.7521, 0.7461, 0.0872], ["Ge", 0.1258, 0.3813, 0.0457], ["Si", 0.3798, 0.1257, 0.0427], ["Ge", 0.1208, 0.8712, 0.0434], ["Si", 0.3755, 0.6343, 0.0438], ["Ge", 0.6173, 0.364, 0.0442], ["Si", 0.8915, 0.144, 0.0494], ["Ge", 0.6333, 0.8739, 0.0424], ["Si", 0.876, 0.6209, 0.0434], ["Si", 0.9921, 0.2782, 0.0005], ["Ge", 0.2625, 0.9854, 0.9995], ["Si", 0.011, 0.7304, 0.0004], ["Ge", 0.2221, 0.5338, 0.0014], ["Si", 0.5281, 0.2167, 0.9975], ["Ge", 0.7472, 0.0413, 0.0089], ["Si", 0.4812, 0.7742, 0.0011], ["Ge", 0.7671, 0.4671, 0.002], ["O", 0.9253, 0.7892, 0.9612], ["Sm", 0.4236, 0.0815, 0.8158], ["N", 0.3717, 0.4058, 0.8812], ["O", 0.5742, 0.5994, 0.8877], ["O", 0.9425, 0.5717, 0.9091], ["O", 0.1403, 0.2345, 0.5757], ["O", 0.2841, 0.4497, 0.9566], ["Si", 0.8628, 0.8926, 0.5057], ["O", 0.7458, 0.0985, 0.7078], ["O", 0.1571, 0.1981, 0.8704], ["Sm", 0.5217, 0.6245, 0.7486], ["Sm", 0.9644, 0.1652, 0.9009], ["Si", 0.6659, 0.0999, 0.501], ["O", 0.5839, 0.7523, 0.6908], ["O", 0.8801, 0.8212, 0.7757], ["N", 0.7294, 0.2345, 0.485], ["Si", 0.8026, 0.7127, 0.7976], ["O", 0.0593, 0.6297, 0.5394], ["O", 0.9671, 0.9588, 0.8983], ["N", 0.1257, 0.7136, 0.79], ["Sm", 0.2275, 0.5273, 0.7634], ["Si", 0.3425, 0.3998, 0.5053], ["Si", 0.1406, 0.6126, 0.4962], ["Sm", 0.4288, 0.9651, 0.5208], ["O", 0.8771, 0.358, 0.9836], ["O", 0.6627, 0.7045, 0.7893], ["O", 0.8656, 0.0426, 0.8224], ["Sm", 0.5741, 0.3317, 0.5474], ["O", 0.9488, 0.3832, 0.6165], ["Si", 0.9709, 0.7235, 0.568], ["O", 0.1965, 0.3317, 0.725], ["O", 0.3618, 0.7348, 0.7689], ["O", 0.7521, 0.1642, 0.8867], ["N", 0.9454, 0.8629, 0.5501], ["O", 0.5668, 0.1253, 0.5386], ["O", 0.9637, 0.9757, 0.4801], ["Sm", 0.279, 0.9937, 0.6544], ["Si", 0.8791, 0.9119, 0.9357], ["Sm", 0.8561, 0.0238, 0.6479], ["N", 0.1331, 0.1254, 0.4605], ["Si", 0.4875, 0.6951, 0.9113], ["Sm", 0.0557, 0.0543, 0.5527], ["Si", 0.0632, 0.8426, 0.6439], ["O", 0.7612, 0.0, 0.5178], ["O", 0.6954, 0.8894, 0.6366], ["O", 0.1126, 0.171, 0.7812], ["O", 0.7371, 0.2241, 0.8033], ["Si", 0.1588, 0.1889, 0.7316], ["N", 0.627, 0.1128, 0.9791], ["Si", 0.4003, 0.375, 0.8294], ["Sm", 0.027, 0.3871, 0.6818], ["O", 0.7314, 0.4577, 0.5223], ["Si", 0.1365, 0.2669, 0.8244], ["N", 0.2525, 0.9196, 0.8247], ["N", 0.2092, 0.028, 0.9487], ["N", 0.6268, 0.6284, 0.4545], ["O", 0.8627, 0.0288, 0.9653], ["O", 0.8445, 0.6539, 0.5794], ["Si", 0.8638, 0.2927, 0.5882], ["Sm", 0.2797, 0.8935, 0.9009], ["Si", 0.2938, 0.5056, 0.9085], ["O", 0.0914, 0.5631, 0.7074], ["N", 0.4757, 0.4663, 0.4935], ["O", 0.5883, 0.6467, 0.602], ["O", 0.2847, 0.0642, 0.5576], ["N", 0.5389, 0.3102, 0.8323], ["Sm", 0.0092, 0.8626, 0.8355], ["O", 0.7222, 0.3132, 0.595], ["Si", 0.5676, 0.8735, 0.6621], ["O", 0.1539, 0.5262, 0.8931], ["O", 0.5445, 0.7031, 0.96], ["O", 0.4749, 0.2775, 0.9538], ["Sm", 0.8936, 0.1646, 0.7625], ["N", 0.1696, 0.815, 0.6818], ["Si", 0.5928, 0.113, 0.7128], ["O", 0.7891, 0.5563, 0.7008], ["O", 0.5453, 0.2398, 0.693], ["Sm", 0.1234, 0.4327, 0.5754], ["Sm", 0.6699, 0.6537, 0.5259], ["Si", 0.4664, 0.7268, 0.5923], ["O", 0.3037, 0.2657, 0.813], ["O", 0.1966, 0.4361, 0.6399], ["O", 0.2252, 0.4972, 0.5112], ["O", 0.7518, 0.4293, 0.8478], ["O", 0.6746, 0.4391, 0.7672], ["O", 0.7068, 0.4956, 0.9506], ["Sm", 0.0128, 0.7365, 0.7279], ["Sm", 0.7607, 0.6621, 0.9123], ["O", 0.1016, 0.7571, 0.8927], ["Sm", 0.5872, 0.0132, 0.9127], ["O", 0.3766, 0.5242, 0.7044], ["O", 0.0639, 0.2434, 0.9573], ["O", 0.8921, 0.3671, 0.7413], ["O", 0.8702, 0.5809, 0.7779], ["Si", 0.2866, 0.2056, 0.5767], ["O", 0.403, 0.0764, 0.8896], ["N", 0.3542, 0.3286, 0.5539], ["O", 0.6188, 0.0287, 0.8404], ["O", 0.3331, 0.1878, 0.6256], ["O", 0.5257, 0.0014, 0.6827], ["N", 0.1108, 0.6381, 0.9721], ["O", 0.4827, 0.8316, 0.8941], ["O", 0.2188, 0.7291, 0.4825], ["O", 0.4522, 0.844, 0.6285], ["O", 0.4971, 0.7901, 0.547], ["Si", 0.8209, 0.3589, 0.5016], ["O", 0.9223, 0.8274, 0.666], ["O", 0.0599, 0.7215, 0.6113], ["O", 0.4054, 0.4883, 0.7961], ["O", 0.303, 0.3026, 0.4698], ["O", 0.3467, 0.6469, 0.9122], ["O", 0.541, 0.089, 0.759], ["O", 0.9191, 0.3244, 0.5392], ["O", 0.2709, 0.1135, 0.713], ["Si", 0.2528, 0.7961, 0.7951], ["O", 0.8549, 0.7056, 0.8458], ["Sm", 0.5854, 0.3856, 0.904], ["O", 0.0306, 0.1716, 0.7051], ["Si", 0.8035, 0.4831, 0.7445], ["Si", 0.6701, 0.3567, 0.8126], ["Sm", 0.255, 0.6288, 0.6591], ["O", 0.7477, 0.8684, 0.918], ["N", 0.7947, 0.7761, 0.4825], ["Si", 0.075, 0.6328, 0.9185], ["Sm", 0.2811, 0.2144, 0.9287], ["O", 0.3419, 0.6539, 0.5958], ["N", 0.8758, 0.3826, 0.4523], ["O", 0.8974, 0.1491, 0.594], ["Sm", 0.7538, 0.6829, 0.6437], ["O", 0.3847, 0.8702, 0.9796], ["O", 0.9779, 0.2778, 0.8354], ["O", 0.5711, 0.0387, 0.4665], ["N", 0.3835, 0.8924, 0.4542], ["Si", 0.7407, 0.1082, 0.8389], ["N", 0.0809, 0.9817, 0.6233], ["Sm", 0.9577, 0.4865, 0.842], ["O", 0.1351, 0.4149, 0.8123], ["O", 0.0466, 0.5664, 0.4619], ["Sm", 0.3677, 0.3205, 0.6804]]}, "definitions": "The barrier for holes is the channel's valence edge less the insulator's, and that for electrons is the insulator's conduction edge less the channel's. By our own rule, the glass's valence edge passes over one filled level for every 20 anions, which in oxides usually puts it 0.2 to 0.7 eV under the highest, and with nitrogen can put it further. Its conduction edge passes over up to as many empty levels that are spread over fewer than ten atoms.", "run_times": ["r²SCAN and HSE06 on the channel's crystal in our DFT code (8 atoms): 120 s on 16 vCPUs (Intel Xeon).", "melt, quench and vibrations of the glass with PET-MAD, 6 runs (109 atoms): 1,698 to 2,359 s each on 4 vCPUs (AMD EPYC).", "r²SCAN relaxation of the glass in our DFT code, 6 runs (109 atoms): 157 to 579 s each on 16 vCPUs (AMD EPYC, Intel Xeon).", "levels of the glass in our DFT code, once with HSE06 and twice with dielectric-dependent PBE0, 6 runs (109 atoms): 177 to 545 s each on 16 vCPUs (AMD EPYC, Intel Xeon).", "melt and quench of the insulator on the channel with PET-MAD, 10 runs (227 atoms): 694 to 3,083 s each on 16 vCPUs (AMD EPYC, Intel Xeon).", "r²SCAN relaxation of the stack in our DFT code, 10 runs (227 atoms): 159 to 442 s each on 16 vCPUs (AMD EPYC, Intel Xeon)."]}